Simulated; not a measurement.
{"property": "hyperfine couplings of a paramagnetic defect, as ESR and ENDOR would see them", "host": "wurtzite ZnO", "formula": "ZnO", "defect": "Ag on a site of Zn next to N on a site of O", "symbol": "Ag_Zn–N_O", "charge": -1, "spin_S": "1/2", "method": "Every coupling is calculated by DFT, and not measured, in the plane-wave PAW program VASP 6.6.1 (a patched build), with the tensors as in Szász, Hornos, Marsman and Gali (Phys. Rev. B 88, 075202). Each is under its method's name: the screened hybrid HSE06; DD-PBE0, an unscreened hybrid with a share of 1/ε∞ = 0.229 of exact exchange (with ε∞ from r²SCAN in our DFT code); the meta-GGA r²SCAN; or the GGA PBEsol. With less exact exchange a trapped carrier tends to spread further. The cell has 140 sites, on r²SCAN's lattice from our DFT code, with one mean-value k-point, a cutoff of 400 eV and the PAW files Ag_sv_GW, N, O and Zn_GW. The starting structure and the spin came from an earlier search over sites, shapes and spins, in r²SCAN and HSE06 in our DFT code. HSE06 relaxed it at that spin, aiming at forces under 0.05 eV/Å. Each method was then made self-consistent at that one structure and spin, from HSE06's orbitals. To show the one k-point's error, which is probably smaller in the hybrids, PBEsol was also run on a 2×2×2 Monkhorst–Pack mesh. The contact term includes VASP's perturbative term for the core's polarisation at Ag, N and O, which VASP finds with a GGA's potential in every method. It leaves out the frozen core's polarisation at Zn. The calculation is scalar-relativistic, with no spin–orbit coupling, and so has no g shift and no orbital term. It has no vibrations either. Nuclear spins, moments and abundances are from EasySpin's table, after Stone (IAEA INDC(NDS)-0658 and 0650). For Zn the quadrupole moment is from Stone's later table (INDC(NDS)-0833).", "lab_check": "For transition-metal guests' own nuclei, the method missed its check against 28 measured couplings: HSE06's median error in a coupling's size was 39%, with 8 within 30%. DD-PBE0's was 39%, r²SCAN's 51% and PBEsol's 48%. Even the 16 d³ and d⁵ ions of V to Fe, which have little orbital moment, were all too small in size in HSE06, by 30 to 57%. The 5 d⁷ and d⁸ ions of Co, Ni and Cu, whose orbital term is left out, were all too large, by 15 to 216%. For nuclei other than transition-metal guests' own, the method passed its check against 73 measured couplings of 45 centres: HSE06's median error in a coupling's size was 7%, with 65 within 30%. DD-PBE0's was 7%, r²SCAN's 10% and PBEsol's 19%. HSE06's median error in 16 measured quadrupole couplings' sizes was 8%, and 58 of 71 centres had the point group of their source's model. Signs weren't checked, and many of the measured values were read from abstracts or from others' tables. Another 8 measured centres have no finished calculation.", "known_error": "In tests in HSE06 on a few centres, the largest coupling of the atom with the most spin changed by up to 7% in a cell twice as large (5 centres, in SiC, AlN, Si₃N₄ and HfO₂), by up to 3% with a higher cutoff and finer grids (9 centres), and by under 1% when relaxed further (10). In the first two of those tests, weaker couplings changed by up to 11% and 6%. All of those were at the Γ point. For five more centres in smaller cells of InGaZnO₄, In₂O₃ and ZnO, three of them at a mean-value point, the higher cutoff and finer grids changed none by over 4%. In narrower gaps the spin reaches further, and the errors are larger: for Se⁺ in Si, in PBEsol, 512 sites on a mesh changed the nearest Si's coupling by about 20%, and a weaker one by over a factor of two. Each PAW file was tested on a few small radicals or free ions, against all-electron X2C in PySCF in the same functional, with the coupling's operator by our own code. Each isotope below has VASP's error in a for the worst test with s-like spin, and for the worst with pure p or d spin, whose a comes from polarisation alone, where there was such a test. Those errors are percentages of the all-electron HSE06 value, and a positive one lies on the side away from zero. With p or d spin, much of r²SCAN's and PBEsol's difference from HSE06 in a is this error in the core's treatment, so b and the atoms' spins compare the functionals more fairly. The field gradients weren't tested in that way. Quadrupole couplings of B, Zn, Ga, Ge and In may be somewhat off. Searching 61 defects again, with three times the random moves, found a lower state at 7 of their 183 stable charges (4%).", "definitions": "Couplings are for H = S·A·I, with the state's whole spin S, and include the sign of the isotope's magnetic moment. The isotropic part a is the contact term. The axial part b is half of the dipolar principal value of largest size, so an axial tensor has a + 2b along its axis and a − b across it. At g = 2, 28.0 MHz splits a line by 1 mT. Vzz is the electric field gradient's principal value of largest size, and η is |Vxx − Vyy|/|Vzz|. In the methods other than HSE06, b and Vzz are from the principal values whose axes lie nearest to HSE06's. An atom's spin is the net spin, in electrons, of all the space that is nearer to it than to any other atom, so a vacancy's is shared among its neighbours. The parts by angular momentum are those within its PAW sphere, which misses much of a diffuse orbital and can take in some of a neighbour's. Places are in Å from the defect's middle. They and the axes are in the Cartesian frame of the primitive cell below. A small v is a vacancy.", "notes": ["Spin lies in the d shell of Ag. Except in high-spin d⁵ and octahedral d³, the missing orbital term can change its couplings by up to a factor of three, or even their sign."], "structure_in_HSE06": {"in_words": "One Ag lies on a 4-fold site of Zn, with 1 N at 2.14 Å and 3 O at 2.25 to 2.26 Å. One N lies on a 4-fold site of O, with 3 Zn at 1.92 Å and 1 Ag at 2.14 Å. Those two atoms are 2.14 Å apart.", "atoms_as_element_x_y_z_spin": ["Ag 0.00 0.00 -1.07 0.24", "N 0.00 0.00 1.07 0.58", "Zn 1.63 0.94 1.48 0.01", "Zn -1.63 0.94 1.48 0.01", "Zn 0.00 -1.88 1.48 0.01", "O 1.84 1.07 -1.81 0.03", "O 0.00 -2.13 -1.82 0.03", "O -1.84 1.07 -1.82 0.03"]}, "spin_on_all_atoms_by_element": {"HSE06": {"Ag": 0.24, "N": 0.58, "O": 0.14, "Zn": 0.04}, "DD-PBE0": {"Ag": 0.24, "N": 0.57, "O": 0.14, "Zn": 0.04}, "r²SCAN": {"Ag": 0.24, "N": 0.54, "O": 0.17, "Zn": 0.06}, "PBEsol": {"Ag": 0.26, "N": 0.46, "O": 0.2, "Zn": 0.08}, "PBEsol on the mesh": {"Ag": 0.26, "N": 0.46, "O": 0.2, "Zn": 0.08}}, "isotopes": {"¹⁰⁷Ag": {"I": "1/2", "γ/2π_MHz/T": -1.731, "natural_abundance_percent": 51.839, "tests_on_radicals": {"with pure d spin": {"all_electron_a_in_HSE06_MHz": 108, "VASP's_error_percent": {"HSE06": 2}}, "with s-like spin": {"all_electron_a_in_HSE06_MHz": -1759, "VASP's_error_percent": {"HSE06": 1, "r²SCAN": 1, "PBEsol": 0}}, "VASP's_error_in_b_in_HSE06_percent": 1}}, "¹⁴N": {"I": "1", "γ/2π_MHz/T": 3.078, "Q_barn": 0.02044, "natural_abundance_percent": 99.632, "tests_on_radicals": {"with s-like spin": {"all_electron_a_in_HSE06_MHz": 127, "VASP's_error_percent": {"HSE06": 2, "r²SCAN": 13, "PBEsol": 5}}, "with pure p spin": {"all_electron_a_in_HSE06_MHz": 26.2, "VASP's_error_percent": {"HSE06": 6, "r²SCAN": 67, "PBEsol": 22}}, "VASP's_error_in_b_in_HSE06_percent": 3}}, "⁶⁷Zn": {"I": "5/2", "γ/2π_MHz/T": 2.669, "Q_barn": 0.122, "natural_abundance_percent": 4.1, "tests_on_radicals": {"with s-like spin": {"all_electron_a_in_HSE06_MHz": 577, "VASP's_error_percent": {"HSE06": -2, "r²SCAN": -1, "PBEsol": 0}}, "VASP's_error_in_b_in_HSE06_percent": 3}}, "¹⁷O": {"I": "5/2", "γ/2π_MHz/T": -5.774, "Q_barn": -0.0256, "natural_abundance_percent": 0.038, "tests_on_radicals": {"with s-like spin": {"all_electron_a_in_HSE06_MHz": -275, "VASP's_error_percent": {"HSE06": 3, "r²SCAN": 15, "PBEsol": 6}}, "with pure p spin": {"all_electron_a_in_HSE06_MHz": -58.8, "VASP's_error_percent": {"HSE06": 5, "r²SCAN": 69, "PBEsol": 19}}, "VASP's_error_in_b_in_HSE06_percent": 2}}}, "about_the_shells": "No symmetry was imposed on the runs. The approximate point group has those of the crystal's operations that keep the nearby atoms within 0.07 Å (0.2 Å in a flexible network, if its bonds match), and the main spins and their couplings within 15%, in HSE06 or on a mesh if one was run. Spins and tensors are averaged over it, since the supercell and its k-point often have less symmetry than the defect. Where they split like nuclei by more than that, the group found is too low. A shell is the nuclei of one element that lie about as far from the defect's middle and whose principal values match within about 5% of the largest, by symmetry or by chance. Its values are their mean, and its place, neighbours and axis are those of one of them. Only the defect's own atoms, those with the most spin and the most strongly coupled are given, and none that lies nearly as close to the defect's image in the next cell. The values are for one frozen structure, whose spin can be gathered on fewer atoms than ESR finds. A real centre that hops or tunnels between like distortions shows their average, and one on another of the host's sites may differ.", "approximate_point_group": "C3v", "shells": [{"nucleus": "¹⁰⁷Ag", "count": 1, "role": "the defect's own", "place_Å": "0.00 0.00 -1.07", "from_the_nearest_atom_with_the_most_spin_Å": 2.14, "neighbours": "1 N at 2.14 Å and 3 O at 2.25 to 2.26 Å", "spin_on_each_atom": {"HSE06": 0.237, "DD-PBE0": 0.239, "r²SCAN": 0.24, "PBEsol": 0.262, "PBEsol on the mesh": 0.262}, "spin_in_its_sphere_in_HSE06": {"s": 0.004, "p": 0.015, "d": 0.175, "f": 0.001}, "isotropic_a_MHz": {"HSE06": -26.8, "DD-PBE0": -25.9, "r²SCAN": -20.8, "PBEsol": -30.3, "PBEsol on the mesh": -30.5}, "core's_part_of_a_in_HSE06_MHz": 6.97, "axial_b_MHz": {"HSE06": -26.2, "DD-PBE0": -26.1, "r²SCAN": -25.2, "PBEsol": -24.1, "PBEsol on the mesh": -24.1}, "principal_values_in_HSE06_MHz": [-79.2, -0.59, -0.59], "axis_of_b_in_HSE06": "0.00 0.00 1.00"}, {"nucleus": "¹⁴N", "count": 1, "role": "the defect's own and the one with the most spin in HSE06", "place_Å": "0.00 0.00 1.07", "neighbours": "3 Zn at 1.92 Å and 1 Ag at 2.14 Å", "spin_on_each_atom": {"HSE06": 0.581, "DD-PBE0": 0.574, "r²SCAN": 0.536, "PBEsol": 0.456, "PBEsol on the mesh": 0.457}, "spin_in_its_sphere_in_HSE06": {"s": 0.015, "p": 0.382}, "isotropic_a_MHz": {"HSE06": 21.3, "DD-PBE0": 20.6, "r²SCAN": 38.8, "PBEsol": 15.8, "PBEsol on the mesh": 15.8}, "core's_part_of_a_in_HSE06_MHz": -28.2, "axial_b_MHz": {"HSE06": 27.2, "DD-PBE0": 26.9, "r²SCAN": 25.6, "PBEsol": 21.0, "PBEsol on the mesh": 21.0}, "principal_values_in_HSE06_MHz": [75.8, -5.86, -5.86], "axis_of_b_in_HSE06": "0.00 0.00 1.00", "quadrupole_coupling_eQVzz/h_MHz": {"HSE06": 4.54, "DD-PBE0": 4.49, "r²SCAN": 4.06, "PBEsol": 3.52, "PBEsol on the mesh": 3.53}, "η_in_HSE06": 0.0}, {"nucleus": "⁶⁷Zn", "count": 3, "place_Å": "-1.63 0.94 1.48", "from_the_nearest_atom_with_the_most_spin_Å": 1.92, "neighbours": "1 N at 1.92 Å and 3 O at 1.99 to 2.02 Å", "spin_on_each_atom": {"HSE06": 0.011, "DD-PBE0": 0.011, "r²SCAN": 0.014, "PBEsol": 0.017, "PBEsol on the mesh": 0.017}, "spin_in_its_sphere_in_HSE06": {"s": -0.005, "p": -0.002, "d": 0.015}, "isotropic_a_MHz": {"HSE06": -19.8, "DD-PBE0": -19.4, "r²SCAN": -20.4, "PBEsol": -15.2, "PBEsol on the mesh": -15.3}, "axial_b_MHz": {"HSE06": -1.84, "DD-PBE0": -1.88, "r²SCAN": -2.18, "PBEsol": -2.3, "PBEsol on the mesh": -2.3}, "principal_values_in_HSE06_MHz": [-23.4, -18.6, -17.2], "axis_of_b_in_HSE06": "0.50 0.87 0.00", "quadrupole_coupling_eQVzz/h_MHz": {"HSE06": -15.9, "DD-PBE0": -15.9, "r²SCAN": -14.9, "PBEsol": -14.3, "PBEsol on the mesh": -14.3}, "η_in_HSE06": 0.56}, {"nucleus": "¹⁷O", "count": 3, "place_Å": "0.00 -2.13 -1.82", "from_the_nearest_atom_with_the_most_spin_Å": 3.59, "neighbours": "3 Zn at 1.92 to 1.93 Å and 1 Ag at 2.25 Å", "spin_on_each_atom": {"HSE06": 0.029, "DD-PBE0": 0.029, "r²SCAN": 0.033, "PBEsol": 0.039, "PBEsol on the mesh": 0.039}, "spin_in_its_sphere_in_HSE06": {"s": 0.001, "p": 0.024}, "isotropic_a_MHz": {"HSE06": -8.27, "DD-PBE0": -8.11, "r²SCAN": -9.34, "PBEsol": -6.42, "PBEsol on the mesh": -6.46}, "core's_part_of_a_in_HSE06_MHz": 4.06, "axial_b_MHz": {"HSE06": -5.1, "DD-PBE0": -5.17, "r²SCAN": -5.74, "PBEsol": -6.34, "PBEsol on the mesh": -6.35}, "principal_values_in_HSE06_MHz": [-18.5, -3.2, -3.14], "axis_of_b_in_HSE06": "0.00 0.62 0.78", "quadrupole_coupling_eQVzz/h_MHz": {"HSE06": 1.56, "DD-PBE0": 1.56, "r²SCAN": 1.51, "PBEsol": 1.36, "PBEsol on the mesh": 1.37}, "η_in_HSE06": 0.17}, {"nucleus": "¹⁷O", "count": 3, "place_Å": "-1.64 0.95 3.50", "from_the_nearest_atom_with_the_most_spin_Å": 3.08, "neighbours": "4 Zn at 1.95 to 2.02 Å", "spin_on_each_atom": {"HSE06": 0.016, "DD-PBE0": 0.016, "r²SCAN": 0.019, "PBEsol": 0.021, "PBEsol on the mesh": 0.02}, "spin_in_its_sphere_in_HSE06": {"s": 0.001, "p": 0.014}, "isotropic_a_MHz": {"HSE06": -10.5, "DD-PBE0": -10.5, "r²SCAN": -11.5, "PBEsol": -11.2, "PBEsol on the mesh": -11.4}, "core's_part_of_a_in_HSE06_MHz": 2.22, "axial_b_MHz": {"HSE06": -2.99, "DD-PBE0": -3.01, "r²SCAN": -3.35, "PBEsol": -3.39, "PBEsol on the mesh": -3.39}, "principal_values_in_HSE06_MHz": [-16.5, -7.57, -7.49], "axis_of_b_in_HSE06": "-0.53 0.31 0.79", "quadrupole_coupling_eQVzz/h_MHz": {"HSE06": 0.54, "DD-PBE0": 0.54, "r²SCAN": 0.51, "PBEsol": 0.48, "PBEsol on the mesh": 0.48}, "η_in_HSE06": 0.21}, {"nucleus": "⁶⁷Zn", "count": 1, "place_Å": "0.00 0.00 4.04", "from_the_nearest_atom_with_the_most_spin_Å": 2.96, "neighbours": "4 O at 1.97 to 2.01 Å", "spin_on_each_atom": {"HSE06": 0.004, "DD-PBE0": 0.004, "r²SCAN": 0.004, "PBEsol": 0.005, "PBEsol on the mesh": 0.005}, "spin_in_its_sphere_in_HSE06": {"s": -0.001, "p": -0.001, "d": 0.002}, "isotropic_a_MHz": {"HSE06": -2.42, "DD-PBE0": -2.31, "r²SCAN": -1.62, "PBEsol": 0.6, "PBEsol on the mesh": 0.65}, "axial_b_MHz": {"HSE06": 0.31, "DD-PBE0": 0.31, "r²SCAN": 0.31, "PBEsol": 0.28, "PBEsol on the mesh": 0.28}, "principal_values_in_HSE06_MHz": [-2.73, -2.73, -1.8], "axis_of_b_in_HSE06": "0.00 0.00 1.00", "quadrupole_coupling_eQVzz/h_MHz": {"HSE06": 5.67, "DD-PBE0": 5.66, "r²SCAN": 5.45, "PBEsol": 5.24, "PBEsol on the mesh": 5.26}, "η_in_HSE06": 0.0}, {"nucleus": "¹⁷O", "count": 1, "place_Å": "0.00 0.01 -4.34", "from_the_nearest_atom_with_the_most_spin_Å": 5.41, "neighbours": "4 Zn at 1.98 Å", "spin_on_each_atom": {"HSE06": 0.002, "DD-PBE0": 0.002, "r²SCAN": 0.002, "PBEsol": 0.002, "PBEsol on the mesh": 0.002}, "isotropic_a_MHz": {"HSE06": -1.75, "DD-PBE0": -1.8, "r²SCAN": -2.24, "PBEsol": -2.77, "PBEsol on the mesh": -2.8}, "core's_part_of_a_in_HSE06_MHz": 0.03, "axial_b_MHz": {"HSE06": -0.21, "DD-PBE0": -0.21, "r²SCAN": -0.23, "PBEsol": -0.21, "PBEsol on the mesh": -0.21}, "principal_values_in_HSE06_MHz": [-2.17, -1.54, -1.54], "axis_of_b_in_HSE06": "0.00 0.00 1.00", "quadrupole_coupling_eQVzz/h_MHz": {"HSE06": 0.14, "DD-PBE0": 0.14, "r²SCAN": 0.15, "PBEsol": 0.16, "PBEsol on the mesh": 0.15}, "η_in_HSE06": 0.0}, {"nucleus": "¹⁷O", "count": 6, "place_Å": "1.64 -2.84 0.87", "from_the_nearest_atom_with_the_most_spin_Å": 3.29, "neighbours": "4 Zn at 1.95 to 1.99 Å", "spin_on_each_atom": {"HSE06": -0.001, "DD-PBE0": -0.001, "r²SCAN": -0.001, "PBEsol": -0.001, "PBEsol on the mesh": -0.001}, "isotropic_a_MHz": {"HSE06": 1.66, "DD-PBE0": 1.69, "r²SCAN": 1.75, "PBEsol": 1.75, "PBEsol on the mesh": 1.76}, "core's_part_of_a_in_HSE06_MHz": -0.08, "axial_b_MHz": {"HSE06": -0.18, "DD-PBE0": -0.18, "r²SCAN": -0.19, "PBEsol": -0.22, "PBEsol on the mesh": -0.21}, "principal_values_in_HSE06_MHz": [1.92, 1.77, 1.31], "axis_of_b_in_HSE06": "0.70 -0.55 0.45", "quadrupole_coupling_eQVzz/h_MHz": {"HSE06": -0.34, "DD-PBE0": -0.34, "r²SCAN": -0.34, "PBEsol": -0.35, "PBEsol on the mesh": -0.35}, "η_in_HSE06": 0.79}], "agreement_between_methods": {"about": "Each is against HSE06. The overlap is 1 − Σ|s − s′|/Σ(|s| + |s′|) over all atoms, and is 1 where their spins are the same. The counts and the mean are over the shells above that have a principal value of 5 MHz or more in HSE06, and the mean is of the changes' sizes, in the principal value whose axis lies nearest to that of HSE06's largest. DD-PBE0 has nearly HSE06's share of exact exchange in this host, so their agreement is little test.", "DD-PBE0": {"overlap_of_the_atoms'_spins": 0.99, "shells_with_the_same_sign_of_a": "5 of 5", "same_strongest_shell": true, "mean_change_in_the_largest_principal_value_percent": 1}, "r²SCAN": {"overlap_of_the_atoms'_spins": 0.95, "shells_with_the_same_sign_of_a": "5 of 5", "same_strongest_shell": false, "mean_change_in_the_largest_principal_value_percent": 11}, "PBEsol": {"overlap_of_the_atoms'_spins": 0.88, "shells_with_the_same_sign_of_a": "5 of 5", "same_strongest_shell": true, "mean_change_in_the_largest_principal_value_percent": 11}}, "host_crystal": {"space_group": "P6_3mc", "primitive_cell_Å": ["3.2354 0.0000 0.0000", "-1.6177 2.8020 0.0000", "0.0000 0.0000 5.2115"], "supercell_matrix": [[2, 4, -1], [1, -3, -1], [-4, -3, -1]], "nearest_image_Å": 12.4}, "run_times": ["a rough start in PBEsol or PBEsol+U, an HSE06 relaxation, and the couplings in HSE06 and then in the three other methods, and in PBEsol on a mesh, in VASP (140 atoms): 12,291 s on 32 vCPUs (AMD EPYC)."]}